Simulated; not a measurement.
{"fragment": "CCN", "formula": "C2N", "face": "θ-CuAl₂(001)", "about": "Part of a survey of atoms and small clusters of C, B, Si and P, some with N or O, which a precursor or co-reactant might leave in the thermal atomic layer deposition of CuAl2 on itself. The slab was cut from the crystal at rev-vdW-DF2's lattice (a = 6.044, c = 4.870 Å), and is 7.1 Å thick, with its lowest 55% of atoms held and Al outermost. In rev-vdW-DF2 it had the lowest surface energy of 29 endings of 9 low-index faces that aren't polar, each in its smallest cell, at chemical potentials midway between those of the film's equilibria with its two neighbouring solids. In rev-vdW-DF2's tests of this slab with Cl, CO and an adatom, a finer k-mesh than the energies' moved an energy of adsorption by up to 0.07 eV (5.8%), a wider cell (where the site was the same) by 0.02 eV (1.8%), and more held layers by 0.10 eV (8.0%), where the percentages are of those energies' mean size. The film is taken to be this form of the crystal, though it may grow in another, or be amorphous.", "method": "Plane-wave PAW DFT. rev-vdW-DF2 made the structures and vibrations, from starts that learned potentials proposed, and r²SCAN+rVV10, optB88-vdW and RPBE are single points on those structures. optB88-vdW is close kin to rev-vdW-DF2, so their agreement shows little, and RPBE has no dispersion, so it binds large fragments too weakly. A star marks what is adsorbed. Each fragment is alone in its cell on a clean face, where a film that grows is crowded and rough. Energies are electronic, with no zero-point energy unless they say so. The slab is Al64Cu24, with its lowest 48 atoms held, in a cell of 1.46 nm² by 22.5 Å, with a dipole correction. Its k-mesh is 3×3 for structures and 3×3 for energies, which are extrapolated from a Gaussian smearing of 0.2 eV. Each energy had a search for lower electronic states. rev-vdW-DF2's also tested for a magnet, and the other methods have spin only where it found one. Free molecules and solids were relaxed in rev-vdW-DF2 too, in cells and meshes of their own, and each method has one cutoff for them and the slab. Atoms count as bonded within 1.22 times the sum of their covalent radii plus 0.1 Å, and hollows of different stacking aren't told apart. Wavenumbers are with the slab held still, so by the reduced mass the stretch of a bond to one of its atoms is too low, by up to about half where that atom is much the lighter.", "search": "The learned potential PET-MAD relaxed 112 starts, which were made by docking it at random sites. It then tried 64 changes to the lowest. Another learned potential relaxed 144 more starts. DFT relaxed 4 of the proposed structures.", "known_errors": ["Against 9 binding energies of H, O and small molecules on Ru, Rh and Ir, derived from measurements, the mean absolute error was 0.33 eV (29% of the mean size) in rev-vdW-DF2, 0.49 (43%) in r²SCAN+rVV10, 0.33 (29%) in optB88-vdW and 0.29 (25%) in RPBE. In rev-vdW-DF2, all of them were too strong. RPBE's error is mostly that of NH₃ and two alkanes, which it binds too weakly or not at all. In rev-vdW-DF2, 7 differences between them of over 0.2 eV (0.61 on average) were 25% off, and 100% had the right sign. So rev-vdW-DF2 missed our pass mark (0.2 eV and 25%, with differences under 50% off and 85% right in sign). Trends between faces are barely tested. No measured case had a halogen, a precursor or a large ligand, or was on Mo or a compound.", "No measured case had B, Si, P, a bare cluster or a C–C scission, and the error in an energy of formation grows with each atom.", "A random 75 early fragments were searched again, about three times as hard and from another seed. In rev-vdW-DF2 that found a state over 0.1 eV lower (3% of a mean formation energy) in 6 of them, by at most 0.8 eV. The larger ones among them had had about 50 to 65 starts on PET-MAD, where later ones have 112."], "first_starts_that_became_something_else_on_PET-MAD": {"C2* + N*": 2}, "formation_energy_eV": {"reaction": "2 CH4(g) + NH3(g) → CCN* + 5.5 H2(g)", "rev-vdW-DF2": 3.13, "r²SCAN+rVV10": 3.54, "optB88-vdW": 2.89, "RPBE": 3.76, "range": "0.87 eV, 26% of their mean size (0.65 eV without RPBE)", "signs": "agree"}, "in_rev-vdW-DF2": {"bonded": "C to 3 Al; N to 1 Al", "bonds_to_the_slab_Å": {"C1–Al(s)": [2.06, 2.06, 2.07], "N3–Al(s)": [1.93]}, "own_bonds_Å": {"C1–C2": 1.35, "C2–N3": 1.22}, "bader_charge_e": -2.45, "bader_charges_e": {"C1": -1.52, "C2": 0.58, "N3": -1.5}, "work_function_eV": {"clean": 4.06, "with_it": 4.32}, "largest_move_of_a_slab_atom_Å": 0.71, "poses_and_their_eV_above_it_on_the_structures_mesh": [["C to 3 Al; N to 1 Al", 0.0], ["C to 2 Al; C to 1 Al; N to 1 Al", 0.23], ["C to 2 Al (×2); N to 2 Al", 0.38], ["C to 2 Al; C to 1 Al; N to 1 Al", 0.46]], "structure_Å": "C1 0.00 0.00 1.24; C2 -0.85 -0.86 1.84; N3 -1.69 -1.70 2.09; Al(s) 0.78 -1.39 -0.06; Al(s) 1.35 1.34 0.43; Al(s) -1.40 0.78 -0.04; Al(s) -2.39 -2.40 0.43"}, "run_times": ["a search for a fragment's poses with the learned potential PET-MAD (91 atoms): 351 s on 16 vCPUs (Intel Xeon).", "relaxations with a learned potential, and not DFT (91 atoms): 20 s on one shared H100.", "rev-vdW-DF2 relaxation of a slab, 5 runs (88 to 91 atoms): 45 to 330 s each on 16 vCPUs (AMD EPYC, Intel Xeon).", "rev-vdW-DF2 single point on a slab, with a search for lower electronic states, 3 runs (88 to 91 atoms): 23 to 265 s each on 16 vCPUs (AMD EPYC).", "r²SCAN+rVV10 single point on a slab, with a search for lower electronic states, 2 runs (88 to 91 atoms): 96 to 406 s each on 16 vCPUs (AMD EPYC, Intel Xeon).", "optB88-vdW single point on a slab, with a search for lower electronic states, 2 runs (88 to 91 atoms): 29 to 57 s each on 16 vCPUs (AMD EPYC).", "RPBE single point on a slab, with a search for lower electronic states, 2 runs (88 to 91 atoms): 28 to 47 s each on 16 vCPUs (AMD EPYC).", "rev-vdW-DF2 force constants of an adsorbate by finite differences in the DFT code (91 atoms): 493 s on 16 vCPUs (AMD EPYC)."]}